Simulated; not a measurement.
{"material": "amorphous Al₅₁Hf₂₄Si₁₆Nb₉ oxide", "family": "amorphous high-κ oxides", "design": {"base": "Al", "second": "Si", "second_percent": 16, "third": "Hf", "third_percent": 24, "fourth": "Nb", "fourth_percent": 9, "nitrogen": 0}, "nominal_atomic_percent": {"Al": 18.28, "Hf": 8.6, "Nb": 3.23, "O": 64.16, "Si": 5.73}, "method": "One cell of this glass, which learned potentials quenched from the melt and DFT then relaxed. One cell's values scatter about the glass's. Springs kept the hot anions from pairing. So fast a quench leaves more disorder than a real glass has, and the composition may really crystallise or unmix. VASP then calculated the cells in r²SCAN+rVV10 at one k-point, without spin. A cell counts as relaxed if no force is over 0.15 eV/Å. A learned potential proposes how the ions follow a strain or a field, and directions in which it slides are pinned. That can leave one cell's modulus a fifth too high. The moduli are Voigt's averages, an upper bound. Neighbours are counted within 1.32 times the cation's usual distance to its three nearest anions, and their means are over the cations. The mean bond length averages each kind of bond's median. The formation energy is from the elements' crystals and molecules, whose runs had their own cutoff and k-meshes, with no correction. The electrons' responses are plain r²SCAN's. The spectrum is of independent electrons on a finer mesh, with the empty bands raised by HSE06's shift. Tauc's line is fitted where α is 30,000 to 200,000 per cm, and no gap is given where it ends well below the cells' lowest transitions. The index is at 633 nm, from ε∞ in a finite field, with that spectrum's dispersion.", "check_against_measurements": {"summary": "Against measurements on dense films and bulk glasses of oxides and oxynitrides, this method's mean error, and its root-mean-square error in a change, were: density 1% low and 5% (45 cases); Young's modulus 18% low and 21% (29 cases); index 1% high and 3% (34 cases); dielectric constant κ 3% low and 37% (76 cases); Tauc gap 13% low and 23% (31 cases, and 1 with no value). Over amorphous materials of all sorts, they were 1% high and 2% for 50 bond lengths, and 1% high and 13% for 53 coordination numbers. No formation energy or thermal conductivity was compared.", "properties": {"density": {"bar": "met", "least_change_taken_as_resolved": "12%"}, "Young's modulus": {"bar": "missed, with an error in a change of 21% (23% among films), against a bar of 11% and 64% for predicting no change", "least_change_taken_as_resolved": "26%"}, "refractive index": {"bar": "missed, with an error in a change of 4.1% among films, against a bar of 3.5% and 19% for predicting no change", "least_change_taken_as_resolved": "7%"}, "dielectric constant κ": {"bar": "missed, with an error in a change of 37% (45% among films), against a bar of 15% and 90% for predicting no change", "least_change_taken_as_resolved": "57%"}, "Tauc gap": {"bar": "missed, with an error in a change of 23%, against a bar of 9% and 39% for predicting no change", "least_change_taken_as_resolved": "26%"}, "mean bond length": {"bar": "missed, with an error in a change of 2.7% among films, against a bar of 2% and 22% for predicting no change", "least_change_taken_as_resolved": "4%"}, "mean coordination number": {"bar": "missed, with an error in a change of 13% (15% among films), against a bar of 10% and 69% for predicting no change", "least_change_taken_as_resolved": "17%"}}}, "atoms_in_the_cell": {"Al": 18, "Hf": 9, "Nb": 4, "O": 65, "Si": 5}, "density_g_per_cm3": 4.911, "youngs_modulus_gpa": 125.617, "mean_coordination": 5.028, "mean_bond_length_angstrom": 1.897, "formation_energy_ev_per_atom": -3.265, "bulk_modulus_gpa": 93.747, "shear_modulus_gpa": 49.197, "failures": [], "structure_from_the_learned_potential": {"cubic_cell_side_angstrom": 10.732, "positions_angstrom": {"Al": [[1.208, 2.233, 9.121], [1.795, 4.993, 0.229], [2.141, 4.712, 3.062], [7.697, 9.905, 0.095], [8.465, 6.631, 1.23], [10.024, 8.502, 6.656], [7.244, 3.559, 0.487], [2.293, 6.369, 8.623], [1.982, 2.253, 4.895], [3.958, 0.4, 4.092], [1.922, 10.055, 1.905], [1.822, 0.246, 6.754], [3.068, 7.773, 0.216], [10.248, 1.218, 0.565], [7.734, 9.754, 4.802], [0.944, 7.389, 2.486], [9.97, 0.515, 5.889], [4.468, 10.488, 0.066]], "Hf": [[7.031, 10.662, 7.44], [9.289, 9.325, 2.573], [4.998, 5.48, 2.151], [2.622, 2.202, 1.394], [7.221, 7.163, 7.008], [5.121, 5.656, 9.575], [3.887, 5.46, 5.892], [6.241, 8.523, 2.359], [9.159, 2.972, 8.226]], "Nb": [[9.91, 5.948, 4.542], [6.851, 1.568, 3.354], [6.76, 4.303, 5.206], [4.045, 8.671, 7.85]], "O": [[3.129, 4.414, 1.555], [7.396, 3.516, 7.15], [9.102, 10.678, 0.921], [8.244, 5.84, 5.545], [8.575, 4.677, 0.982], [3.205, 9.427, 0.818], [8.293, 9.006, 6.41], [2.861, 9.519, 6.825], [6.7, 0.246, 5.417], [2.281, 8.498, 3.269], [10.364, 7.659, 5.164], [8.818, 1.153, 7.085], [3.601, 7.429, 5.402], [10.205, 1.891, 9.645], [3.023, 0.936, 5.456], [5.879, 8.768, 7.109], [1.777, 3.139, 10.494], [0.558, 3.395, 7.881], [7.066, 2.297, 1.677], [1.876, 6.806, 1.073], [1.889, 2.977, 3.314], [7.321, 10.482, 2.951], [2.37, 3.686, 5.876], [0.73, 5.937, 9.428], [5.999, 9.904, 0.755], [9.256, 6.901, 10.448], [7.741, 10.009, 9.143], [1.987, 1.012, 8.277], [1.186, 0.746, 0.915], [9.218, 4.851, 8.713], [9.454, 4.524, 3.349], [4.62, 6.952, 0.388], [5.039, 1.661, 3.537], [4.099, 1.385, 0.485], [0.619, 1.522, 5.688], [1.083, 5.998, 3.671], [9.737, 7.122, 2.562], [5.904, 1.43, 7.992], [4.647, 7.351, 2.947], [5.8, 4.532, 0.45], [5.115, 3.95, 8.521], [10.589, 4.67, 5.801], [4.102, 6.631, 7.862], [7.724, 2.687, 4.568], [2.735, 0.55, 2.842], [9.391, 10.421, 4.401], [7.438, 2.887, 9.551], [9.605, 7.272, 7.85], [7.63, 8.303, 3.831], [5.88, 6.072, 5.963], [0.525, 4.67, 1.476], [4.541, 9.867, 9.152], [2.596, 8.016, 9.233], [5.119, 3.746, 5.734], [0.423, 9.11, 1.968], [3.661, 5.19, 3.89], [6.263, 4.577, 3.436], [8.021, 8.509, 1.18], [0.212, 9.98, 6.726], [6.784, 6.601, 1.869], [9.825, 2.454, 1.692], [3.084, 5.324, 9.768], [6.736, 6.535, 8.754], [4.641, 9.52, 3.944], [1.93, 5.727, 7.025]], "Si": [[1.136, 4.344, 6.697], [3.684, 8.168, 4.0], [9.876, 6.263, 9.146], [6.302, 2.948, 8.258], [9.834, 4.027, 1.86]]}}, "structure_relaxed_by_dft": {"cubic_cell_side_angstrom": 10.721, "positions_angstrom": {"Al": [[1.195, 2.229, 9.118], [1.788, 4.991, 0.227], [2.141, 4.708, 3.06], [7.684, 9.886, 0.099], [8.45, 6.616, 1.227], [10.02, 8.498, 6.645], [7.229, 3.549, 0.487], [2.291, 6.366, 8.619], [1.986, 2.248, 4.886], [3.963, 0.404, 4.093], [1.918, 10.051, 1.901], [1.823, 0.245, 6.749], [3.071, 7.765, 0.219], [10.236, 1.21, 0.571], [7.712, 9.741, 4.782], [0.944, 7.387, 2.49], [9.959, 0.52, 5.872], [4.463, 10.478, 0.064]], "Hf": [[7.018, 10.648, 7.424], [9.269, 9.314, 2.572], [5.001, 5.459, 2.173], [2.627, 2.211, 1.397], [7.222, 7.163, 6.987], [5.126, 5.664, 9.577], [3.892, 5.452, 5.901], [6.223, 8.509, 2.349], [9.151, 2.959, 8.208]], "Nb": [[9.894, 5.958, 4.524], [6.835, 1.557, 3.353], [6.773, 4.296, 5.211], [4.04, 8.662, 7.839]], "O": [[3.131, 4.404, 1.554], [7.39, 3.515, 7.138], [9.09, 10.655, 0.918], [8.234, 5.833, 5.538], [8.568, 4.66, 0.98], [3.199, 9.422, 0.815], [8.289, 9.009, 6.396], [2.85, 9.498, 6.802], [6.673, 0.246, 5.397], [2.274, 8.493, 3.269], [10.354, 7.673, 5.14], [8.805, 1.153, 7.069], [3.601, 7.417, 5.401], [10.183, 1.891, 9.644], [3.03, 0.938, 5.461], [5.874, 8.761, 7.091], [1.77, 3.143, 10.482], [0.556, 3.383, 7.871], [7.071, 2.286, 1.677], [1.883, 6.797, 1.082], [1.884, 2.976, 3.312], [7.308, 10.451, 2.947], [2.365, 3.683, 5.867], [0.73, 5.925, 9.427], [5.989, 9.894, 0.753], [9.241, 6.888, 10.436], [7.722, 9.998, 9.133], [1.976, 1.01, 8.272], [1.187, 0.746, 0.911], [9.205, 4.846, 8.684], [9.439, 4.515, 3.355], [4.643, 6.985, 0.382], [5.022, 1.681, 3.535], [4.109, 1.389, 0.491], [0.619, 1.523, 5.672], [1.082, 5.99, 3.673], [9.73, 7.104, 2.557], [5.894, 1.433, 7.975], [4.633, 7.331, 2.94], [5.788, 4.527, 0.453], [5.106, 3.967, 8.501], [10.571, 4.683, 5.796], [4.097, 6.63, 7.857], [7.719, 2.662, 4.574], [2.729, 0.551, 2.848], [9.377, 10.414, 4.391], [7.424, 2.892, 9.54], [9.605, 7.267, 7.836], [7.621, 8.276, 3.828], [5.877, 6.069, 5.953], [0.529, 4.665, 1.483], [4.537, 9.866, 9.133], [2.593, 8.014, 9.227], [5.12, 3.75, 5.733], [0.419, 9.105, 1.974], [3.664, 5.172, 3.893], [6.269, 4.54, 3.431], [8.002, 8.488, 1.179], [0.215, 9.977, 6.715], [6.782, 6.574, 1.887], [9.825, 2.438, 1.71], [3.09, 5.341, 9.776], [6.737, 6.53, 8.731], [4.641, 9.508, 3.929], [1.929, 5.719, 7.028]], "Si": [[1.129, 4.339, 6.689], [3.679, 8.155, 3.996], [9.862, 6.252, 9.132], [6.287, 2.952, 8.248], [9.826, 4.014, 1.864]]}}, "run_times": ["melt and quench on the learned potential PET-MAD-S 1.6 (with VASP's single points, to correct its pressure), 6 runs (101 to 103 atoms): 5,442 to 5,612 s each on 4 vCPUs (AMD EPYC).", "r²SCAN+rVV10 relaxation in VASP, 6 runs (101 to 103 atoms): 413 to 745 s each on 16 vCPUs (AMD EPYC).", "r²SCAN response to a field in VASP, 4 runs (101 to 103 atoms): 1,507 to 1,905 s each on 16 vCPUs (AMD EPYC).", "r²SCAN+rVV10 force constants in VASP, 4 runs (101 to 103 atoms): 520 to 906 s each on 16 vCPUs (AMD EPYC).", "r²SCAN+rVV10 elastic constants in VASP, 6 runs (101 to 103 atoms): 662 to 1,101 s each on 16 vCPUs (AMD EPYC, Intel Xeon).", "HSE06 levels in VASP, 4 runs (101 to 103 atoms): 131 to 252 s each on 16 vCPUs (AMD EPYC, Intel Xeon).", "r²SCAN optical spectrum in VASP, 4 runs (101 to 103 atoms): 491 to 1,506 s each on 16 vCPUs (AMD EPYC, Intel Xeon)."]}